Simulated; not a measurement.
{"formula": "PbH3SBr3", "space_group": "Cm", "property": "electric field gradients and quadrupole couplings", "method": {"name": "r²SCAN+rVV10", "program": "dft", "known_error": "In our tests on 74 crystals, 83 quadrupole couplings of various elements lay typically 10% from the measured ones, and within 25% four times in five, though small ones can be far off."}, "notes": ["The gradients are for atoms at rest. Vzz is the tensor's principal value of largest size. A coupling is the size of eQVzz/h, for the isotope's tabulated quadrupole moment Q (Stone, IAEA, INDC(NDS)-0833, 2021). A site's number counts its element's sites in the structure's order.", "Spin–orbit coupling is left out, which can move the gradients at and beside Pb. In our tests it moved some heavy elements' by next to nothing, and Bi's in Bi₂Se₃ by over half.", "We haven't compared a gradient at Pb1 and Pb2 with measurement, so the known error doesn't cover it.", "Our tests had no ²H.", "The remaining notes are on the crystal's structure and ground state.", "Without spin–orbit coupling, the gap in r²SCAN+rVV10 of a halide of Tl or Pb is typically about 10% too narrow.", "With spin–orbit coupling a gap in r²SCAN+rVV10 is usually too narrow, so it needn't be nearer the real one than the gap without."], "structure": {"cell": {"a": 14.215, "b": 4.518, "c": 11.42, "beta": 90.95}, "sites": [["Pb", "2a", 0, 0, 0], ["Pb", "2a", 0.0073, 0, 0.4964], ["H", "2a", 0.2737, 0, 0.8849], ["H", "2a", 0.6925, 0, 0.3588], ["H", "4b", 0.2983, 0.2839, 0.2892], ["H", "4b", 0.3023, 0.2161, 0.7393], ["S", "2a", 0.2385, 0, 0.7701], ["S", "2a", 0.7374, 0, 0.2511], ["Br", "2a", 0.0654, 0, 0.25], ["Br", "2a", 0.3579, 0, 0.0504], ["Br", "2a", 0.3664, 0, 0.45], ["Br", "2a", 0.6311, 0, 0.9432], ["Br", "2a", 0.6458, 0, 0.5426], ["Br", "2a", 0.9349, 0, 0.7447]], "relaxed_in": "r²SCAN+rVV10", "starting_structure": "a calculated one from the Alexandria database"}, "values": {"sites": {"Pb1": {"Vzz_1e21_V_per_m2": -4.88, "asymmetry": 0.15}, "Pb2": {"Vzz_1e21_V_per_m2": 5.64, "asymmetry": 0.33}, "H1": {"Vzz_1e21_V_per_m2": 1.34, "asymmetry": 0.05, "isotope": "2H", "quadrupole_coupling_size_MHz": 0.093, "highest_NQR_line_MHz": 0.071}, "H2": {"Vzz_1e21_V_per_m2": 1.34, "asymmetry": 0.07, "isotope": "2H", "quadrupole_coupling_size_MHz": 0.092, "highest_NQR_line_MHz": 0.071}, "H3": {"Vzz_1e21_V_per_m2": 1.68, "asymmetry": 0.07, "isotope": "2H", "quadrupole_coupling_size_MHz": 0.116, "highest_NQR_line_MHz": 0.089}, "H4": {"Vzz_1e21_V_per_m2": 1.53, "asymmetry": 0.06, "isotope": "2H", "quadrupole_coupling_size_MHz": 0.106, "highest_NQR_line_MHz": 0.081}, "S1": {"Vzz_1e21_V_per_m2": -11.7, "asymmetry": 0.1, "isotope": "33S", "quadrupole_coupling_size_MHz": 19.6, "highest_NQR_line_MHz": 9.8}, "S2": {"Vzz_1e21_V_per_m2": -12.5, "asymmetry": 0.2, "isotope": "33S", "quadrupole_coupling_size_MHz": 20.9, "highest_NQR_line_MHz": 10.5}, "Br1": {"Vzz_1e21_V_per_m2": 19.0, "asymmetry": 0.53, "Vzz_axis": "along c", "isotope": "79Br", "quadrupole_coupling_size_MHz": 141, "highest_NQR_line_MHz": 74.0}, "Br2": {"Vzz_1e21_V_per_m2": -4.57, "asymmetry": 0.45, "Vzz_axis": "at 45° to the line to its nearest atom, an H", "isotope": "79Br", "quadrupole_coupling_size_MHz": 34.1, "highest_NQR_line_MHz": 17.6}, "Br3": {"Vzz_1e21_V_per_m2": -10.8, "asymmetry": 0.18, "Vzz_axis": "at 68° to the line to its nearest atom, an H", "isotope": "79Br", "quadrupole_coupling_size_MHz": 80.6, "highest_NQR_line_MHz": 40.5}, "Br4": {"Vzz_1e21_V_per_m2": -15.4, "asymmetry": 0.34, "Vzz_axis": "at 85° to its shortest bond (to Pb)", "isotope": "79Br", "quadrupole_coupling_size_MHz": 115, "highest_NQR_line_MHz": 58.4}, "Br5": {"Vzz_1e21_V_per_m2": 4.63, "asymmetry": 0.71, "Vzz_axis": "along b", "isotope": "79Br", "quadrupole_coupling_size_MHz": 34.5, "highest_NQR_line_MHz": 18.7}, "Br6": {"Vzz_1e21_V_per_m2": -12.7, "asymmetry": 0.8, "Vzz_axis": "along b", "isotope": "79Br", "quadrupole_coupling_size_MHz": 94.5, "highest_NQR_line_MHz": 52.1}}}, "ground_state": {"method": "r²SCAN+rVV10", "program": "dft", "energy_above_hull_meV_per_atom": 20, "magnetic_order": "none"}, "notes_on_the_results": {"notes": ["By Löwdin's projections, Br1's p orbital along the axis of Vzz holds 1.68 electrons, and the two across it 1.91 each on average; Br4's p orbital along the axis of Vzz holds 1.94 electrons, and the two across it 1.78 each on average; Br6's p orbital along the axis of Vzz holds 1.91 electrons, and the two across it 1.77 each on average. These counts move charge from anions to cations, so they compare only between sites with like neighbours, and to about 0.03 electron. In our tests such counts followed large changes of a gradient, but not always those of about 10%."]}, "run_times": {"this_property": ["r²SCAN+rVV10 single point with electric field gradients (16 atoms, 108 k-points): 17 s on 16 vCPUs (Intel Xeon).", "r²SCAN+rVV10 single point (16 atoms, 108 k-points): 9 s on 16 vCPUs (AMD EPYC).", "Together these used 6.9 vCPU-minutes."]}}